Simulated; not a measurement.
{"material": "amorphous Fe₈₂B₁₂Ga₆", "nominal_atomic_percent": {"B": 12.0, "Fe": 82.0, "Ga": 6.0}, "how_its_cells_were_made": "The learned potential PET-OMat-S 1.0 cooled 4 melts of about 100 atoms (starting temperature 2500 to 2700 K) at 70 to 230 K/ps, with its pressure corrected to DFT's, to 45% of their starting temperature, and then to 300 K in a few ps. VASP, in r²SCAN at one k-point, with collinear spin from a ferromagnetic start, then relaxed each glass's atoms and volume at 0 K. So fast a quench leaves more disorder than a real glass has, and the composition may really crystallise or unmix.", "cell": "Number 1 of 4. One cell's values scatter about the glass's.", "atoms_in_the_cell": {"B": 12, "Fe": 82, "Ga": 6}, "structure": {"method": "A learned potential's quench, relaxed in r²SCAN by VASP.", "cubic_cell_side_angstrom": 10.423, "positions_angstrom": {"B": [[8.66, 9.44, 6.67], [2.57, 5.97, 7.41], [7.41, 3.09, 1.67], [1.52, 8.84, 5.82], [10.12, 8.34, 9.33], [6.51, 4.88, 8.24], [7.96, 0.63, 10.41], [8.26, 8.21, 9.56], [8.16, 4.36, 5.03], [3.86, 6.54, 1.34], [9.82, 5.66, 7.2], [9.65, 1.13, 4.24]], "Fe": [[6.66, 9.48, 10.11], [9.02, 4.02, 3.0], [8.91, 8.11, 3.15], [3.36, 9.18, 5.13], [5.01, 3.55, 8.18], [8.71, 2.06, 8.89], [0.72, 1.77, 2.61], [2.92, 6.68, 9.81], [0.93, 5.18, 0.09], [7.19, 0.43, 6.68], [1.14, 4.03, 2.2], [1.18, 4.66, 6.57], [5.62, 10.18, 4.73], [6.2, 1.18, 8.82], [1.7, 2.62, 0.1], [9.24, 9.41, 0.6], [1.99, 6.38, 2.06], [9.87, 1.35, 0.43], [4.6, 3.02, 4.16], [7.39, 9.96, 2.05], [2.82, 8.01, 7.4], [6.7, 3.97, 3.54], [9.4, 6.11, 5.13], [4.7, 8.15, 8.96], [2.72, 4.36, 8.79], [9.01, 7.51, 7.65], [5.41, 6.18, 4.7], [3.35, 1.2, 5.28], [2.19, 3.08, 4.32], [10.25, 9.98, 2.79], [1.23, 7.99, 3.74], [7.65, 6.14, 3.61], [8.64, 4.86, 8.79], [4.71, 6.02, 7.58], [2.25, 10.39, 7.13], [9.47, 3.66, 0.59], [3.99, 0.05, 9.89], [6.88, 6.69, 9.24], [2.96, 8.53, 1.1], [5.63, 5.95, 2.22], [3.31, 2.22, 2.13], [5.37, 3.61, 1.64], [5.09, 5.36, 10.08], [9.33, 6.57, 10.25], [0.31, 3.39, 8.69], [3.19, 4.53, 0.89], [5.36, 1.95, 6.26], [7.6, 7.5, 1.2], [6.17, 1.44, 0.78], [6.28, 8.21, 3.34], [8.08, 10.2, 4.43], [6.88, 8.71, 7.81], [3.39, 1.84, 8.06], [7.52, 5.91, 6.66], [6.23, 1.6, 3.14], [3.13, 6.51, 5.37], [5.99, 4.26, 5.92], [3.58, 4.97, 3.28], [0.63, 7.87, 0.85], [7.84, 2.25, 5.0], [0.91, 6.95, 6.23], [9.54, 1.04, 6.49], [0.79, 6.6, 8.57], [8.82, 10.07, 8.72], [8.62, 1.64, 2.5], [7.31, 3.05, 7.38], [9.91, 6.09, 2.19], [3.92, 7.74, 3.23], [0.82, 0.9, 8.86], [7.51, 8.05, 5.47], [9.9, 8.72, 5.24], [9.38, 3.74, 6.67], [0.28, 9.18, 7.45], [6.87, 3.48, 9.92], [4.25, 2.6, 10.2], [5.18, 7.99, 6.17], [3.52, 4.11, 6.21], [1.0, 0.25, 4.97], [10.28, 3.0, 4.66], [5.26, 7.95, 0.87], [7.59, 5.11, 1.16], [1.81, 8.99, 9.38]], "Ga": [[1.12, 5.39, 4.2], [1.35, 2.25, 6.61], [4.72, 10.15, 7.27], [2.5, 10.22, 3.12], [4.85, 10.13, 2.02], [1.52, 0.14, 0.78]]}}, "density": {"method": "The volume that VASP's r²SCAN gave after the learned potential's quench.", "known_error": "Against 31 measured amorphous metals it was 3% high on average, and its root-mean-square error in a change was 9%.", "g_per_cm3": 7.52}}